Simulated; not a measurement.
{"formula": "CuSe", "space_group": "P6_3/mmc", "property": "orbital make-up of the electronic states", "method": {"name": "r²SCAN, with Löwdin's projections of the states", "program": "our DFT code", "known_error": "In our tests on 61 crystals, our DFT code and VASP agreed within 0.05 eV on a centre and 1 point on a share nine times in ten, but another choice of orbitals often changes a share by 10 to 60% of itself, and typically moves a centre by 0.1 eV, or by 0.3 for an early metal's d and 0.7 for a metal's p."}, "notes": ["Our DFT code projects the states on free atoms' orbitals, made orthogonal by Löwdin's method, and our own script averages over energy, so counts and shares are approximate.", "A shell's centre is the mean energy of the middle 80% of its filled states, over all its element's atoms, and its marks are the means around their 10% and 90% points. Its count includes its share of the bonds, so a formally empty shell has one too.", "Energies are from the Fermi level, and states are counted down to −12 eV, or −17 for Se 4p. A shell may have gaps between its marks, so its centre is a mean and needn't be a level. Weight in a distant band can pull a mark far out, and the centre too.", "Densities of states are of both spins, and are converged to about 5%, except beside narrow peaks and in dips. Those at the Fermi level are averaged over about 0.1 eV, so beside a steep edge they take in its tail.", "The rest of the states lies in shells that aren't named, such as most elements' outer s, or in no orbital, as between the atoms. Most metals' empty p shells aren't projected on, so their neighbours' counts and shares take in part of that weight.", "These states are calculated without spin–orbit coupling, which would split Se 4p."], "values": {"filled_shells": {"Cu 3d": {"electrons_per_atom": 9.7, "centre_eV": -2.28, "lower_mark_eV": -4.0, "upper_mark_eV": -1.1}, "Se 4p": {"electrons_per_atom": 4.6, "centre_eV": -3.89, "lower_mark_eV": -5.8, "upper_mark_eV": -0.7}}, "states_at_the_fermi_level_per_eV_per_atom": 0.29, "mean_states_per_eV_per_atom_in_ranges_from_the_fermi_level": {"−1.5 to 0 eV": 0.86, "−0.3 to 0 eV": 0.35, "0 to 0.3 eV": 0.26, "0 to 1.5 eV": 0.15}, "shares_at_the_fermi_level_percent": {"Se 4p": 54, "Cu 3d": 40, "the rest": 7}, "states_at_the_fermi_level_per_eV_per_atom_of_its_element": {"Cu 3d": 0.23, "Se 4p": 0.31}}, "structure": {"cell": {"a": 3.985, "c": 17.351}, "sites": [["Cu", "2c", "1/3", "2/3", 0.25], ["Cu", "4f", "1/3", "2/3", 0.6077], ["Se", "2d", "1/3", "2/3", 0.75], ["Se", "4e", 0, 0, 0.0693]], "relaxed_in": "r²SCAN", "starting_structure": "a calculated one from the Materials Project"}, "ground_state": {"method": "r²SCAN", "program": "our DFT code", "energy_above_hull_meV_per_atom": 22, "magnetic_order": "none"}, "notes_on_the_results": {"notes": ["Within 1.5 eV of the Fermi level the density of states, per eV and atom and averaged over about 0.1 eV, is highest (1.40) at the lower end of that range. Within 1.5 eV of the Fermi level it is lowest (0.068) at +0.90 eV.", "The remaining notes are on the crystal's structure and ground state.", "The crystal lies 22 meV per atom above another structure of this formula, one from our own calculations in space group P-3m1."]}, "run_times": {"this_property": ["Our DFT code, r²SCAN single point with density of states (12 atoms, 300 k-points, 1,444-point k-mesh for the density of states): 21 s on 16 vCPUs (AMD EPYC)."]}}